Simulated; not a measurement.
{"formula": "CoFe2Se4", "space_group": "C2/m", "property": "band gap", "method": {"name": "HSE06, without phonons or spin–orbit coupling", "program": "dft", "known_error": "In our tests HSE06 left no gap in two magnets that are measured to have one of about 1 eV or more."}, "notes": ["The calculation keeps the crystal's symmetry, so it could miss a gap that needs orbitals or charges to order, or atoms to pair.", "The remaining notes are on the crystal's structure and ground state.", "Without a U, r²SCAN can turn an insulating sulfide or selenide with moments into a metal, as r²SCAN did GaV₄S₈ in our tests, though most such metals had no gap in HSE06 either.", "r²SCAN can give a metal moments that are too large, or that the real one lacks, and can choose the wrong order."], "caution": "The crystal's structure or ground state is in some doubt; see the notes after the results.", "structure": {"cell": {"a": 14.814, "b": 3.374, "c": 7.091, "beta": 128.98}, "sites": [["Co", "2a", 0, 0, 0], ["Fe", "4i", 0.2282, 0, 0.3086], ["Se", "4i", 0.1222, 0, 0.4728], ["Se", "4i", 0.3797, 0, 0.0139]], "relaxed_in": "r²SCAN", "starting_structure": "a calculated one from the Materials Project"}, "values": {"band_gap_eV": 0.0}, "ground_state": {"method": "r²SCAN", "program": "dft", "energy_above_hull_meV_per_atom": 99, "band_gap_eV": 0.0, "magnetic_order": "antiferromagnetic", "kind_of_order_is_decided_in_this_method": false}, "notes_on_the_results": {"notes": ["The remaining notes are on the crystal's structure and ground state.", "The crystal's relaxation moved far from the starting structure.", "Another structure of this formula, one from the Materials Project in space group Cm, lies 8 meV per atom below the crystal.", "The magnetic order is undecided, since the lowest states are too close to rank with confidence.", "In its magnetic order, a distortion strains the crystal by up to 0.3% and shifts atoms by up to 0.03 Å, which is averaged out in the structure that is given."]}, "run_times": {"this_property": ["HSE06 single point with band energies, 2 runs (14 atoms, 64 k-points, bands at 5 k-points, spin-polarised): 17 to 23 min each on 32 vCPUs (AMD EPYC).", "PBEsol+U single point, 2 runs (14 atoms, 12 k-points, spin-polarised): 14 to 36 s each on 4 vCPUs (AMD EPYC).", "PBEsol+U search for the lowest filling of the orbitals (14 atoms, 12 k-points, spin-polarised, light settings): 39 s on 4 vCPUs (AMD EPYC).", "Together these used 22 vCPU-hours."]}}